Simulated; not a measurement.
{"material": "amorphous Al₂SiO₅", "defect": "electrons trapped by the film itself, singly and as a closed-shell pair", "method": "These results are calculated by density functional theory, in the hybrid HSE06 unless a key names another functional. The film is modelled by 6 periodic cells, with no surface, which were chosen from 8 for a low energy, a wide gap and few dangling bonds. First the learned potential PET-MAD-S 1.6 quenched them from the melt at about 70 K/ps, with springs to keep hot anions from pairing. r²SCAN then aged each by keeping whichever of over 100 local disturbances lowered it, and r²SCAN+rVV10 relaxed it to zero stress. Plain r²SCAN then relaxed its atoms once more. Each site is one cell, with the deepest trap that was found in it at each charge. A pair can lie elsewhere than a single carrier, or switch several bonds, so U needn't be one trap's. Our plane-wave PAW DFT code relaxed each charge at fixed volume and spin, first in r²SCAN (500 eV) from distorted starts and from the neighbouring charges' structures, and then in HSE06 (450 eV) from the best of those, at the k-point (¼, ¼, ¼), with Γ too for the band edges. Spin–orbit coupling and zero-point motion are left out. Charged cells have Kumagai and Oba's correction, and vertical levels that of Gake et al., both in our own code, with the film's dielectric constants from perturbation theory in r²SCAN, at Γ in one to three of its cells.", "known_error": "In our tests, mostly on vacancies, H and main-group guests in oxides and nitrides, a site's thermodynamic level in HSE06 moved by 0.05 eV in VASP at the same structures (root mean square), by 0.2 in a cell four times as large, and by 0.2 with 60% more starts, which moved a mean of six sites by 0.1. Most hardly moved, and a few by 1 eV or more. Those starts moved HSE06's vertical levels by 0.4 eV, and formation energies in both HSE06 and r²SCAN by 0.2, apart from two sites in Si₃N₄. Where we compared them, HSE06's gaps of such cells lay from about 1.5 eV under measured ones (SiO₂ and AlN) to about 1 over (Nb₂O₅), so whether a level near an edge is in a real film's gap isn't settled.", "check_against_measurements": "In HSE06, eleven vertical levels in amorphous oxides were 0.9 eV from measured absorption, photoemission and detrapping energies (root mean square), which misses our bar of 0.6, though an absorption also has the attraction that these leave out. The error in a change was 1.2 eV, against 2.1 for predicting none. HSE06's thermodynamic levels in two silicate glasses failed against redox potentials in melts: under 80% of pairs were in order, and changes were worse than predicting none. A melt compensates each charge and these cells don't, and the errors follow the defect's charge, by about 1 eV for each unit.", "warnings": ["Some of these results are doubtful; see the notes after them."], "definitions": "A level is the Fermi level at which two relaxed charges are equal in energy, whatever barrier lies between them. A vertical level keeps the atoms of its first charge, and has no attraction between electron and hole. Each method's edges are its own highest filled and lowest empty levels of the same cell with nothing added. They can be tail states, and they and the film's own traps can lie on the miscoordinated atoms that a fast quench leaves. U is the level at which a charge gains an electron less that at which it loses one. A carrier counts as spread if under about half of it lies in a sphere of 15 atoms' volume. So small a cell can't hold a shallow, hydrogen-like state. A state with no unpaired electron is spin-restricted. Each method has its own state of each charge, which is the lowest that it found, except that one with a spread carrier has to be 0.7 eV lower to count. Charges that weren't tried can be lower, as the film itself can trap further carriers. A bond is any contact within 0.45 Å of the covalent radii's sum that no third atom bridges at over 80°. An atom's spin or share is that in its Voronoi cell.", "charges_tried": ["0", "−1", "−2"], "site": "6 of 6", "the_host_cells_atoms_by_number_of_bonds_in_r2scan": {"Al": {"4": 16, "5": 12}, "O": {"2": 30, "3": 40}, "Si": {"4": 14}}, "structure_before_relaxing_made_from_the_r2scan_host": {"lattice_angstrom": [[10.756, -0.027, -0.294], [-0.025, 11.6, -0.233], [-0.302, -0.238, 11.063]], "positions_angstrom": {"Al1": [3.7, 5.44, 9.63], "Al2": [6.23, 11.25, 5.33], "Al3": [1.6, 9.46, 2.93], "Al4": [10.2, 5.68, 7.86], "Al5": [1.47, 8.46, 7.43], "Al6": [0.37, 2.88, 9.09], "Al7": [8.28, 5.24, 5.98], "Al8": [6.31, 8.05, 1.37], "Al9": [2.16, 4.86, 0.36], "Al10": [10.16, 1.67, 4.22], "Al11": [3.55, 9.55, 9.63], "Al12": [0.6, 6.33, 2.18], "Al13": [4.52, 2.44, 5.74], "Al14": [3.62, 1.54, 2.77], "Al15": [4.08, 5.71, 5.46], "Al16": [8.96, 6.62, -0.29], "Al17": [0.92, 7.25, 9.82], "Al18": [1.61, 6.89, 4.69], "Al19": [8.89, 1.44, 1.36], "Al20": [6.4, 11.24, 2.11], "Al21": [2.3, 0.08, 4.79], "Al22": [10.54, 3.34, 0.12], "Al23": [7.59, 9.15, 4.2], "Al24": [10.59, 11.25, 8.12], "Al25": [3.98, 10.25, 1.8], "Al26": [8.38, 6.52, 2.61], "Al27": [1.57, 1.5, 6.78], "Al28": [7.94, 3.71, 8.82], "O29": [10.15, 5.16, 5.93], "O30": [2.06, 5.95, 10.19], "O31": [6.15, 1.55, 5.4], "O32": [7.86, 4.78, 10.47], "O33": [4.34, 1.95, 10.14], "O34": [0.55, 1.34, 8.21], "O35": [8.7, 1.38, 5.02], "O36": [0.85, 1.13, 5.23], "O37": [7.33, 5.46, 1.78], "O38": [0.73, 4.38, 8.18], "O39": [0.91, 10.24, 4.43], "O40": [10.05, 0.82, 2.66], "O41": [5.68, 9.67, 1.6], "O42": [4.01, 2.84, 1.74], "O43": [4.5, 1.97, 7.45], "O44": [2.85, 10.75, 3.15], "O45": [10.93, 9.98, 6.81], "O46": [7.53, 3.79, 5.47], "O47": [6.48, 8.93, 5.52], "O48": [2.91, 9.05, 6.61], "O49": [7.57, 0.45, 1.4], "O50": [0.72, 5.58, 3.87], "O51": [8.55, 4.98, 7.77], "O52": [9.98, 6.33, 9.64], "O53": [4.97, 8.73, 10.13], "O54": [4.62, 10.82, 5.7], "O55": [7.49, 8.03, 2.77], "O56": [8.89, 5.62, 3.96], "O57": [4.78, 0.3, 2.25], "O58": [3.07, 10.34, 0.15], "O59": [0.81, 10.67, 1.45], "O60": [1.17, 3.09, 10.63], "O61": [0.91, 8.56, 0.13], "O62": [3.37, 6.75, 4.04], "O63": [2.13, 3.08, 6.52], "O64": [3.39, 4.72, 8.12], "O65": [10.51, 1.47, 0.44], "O66": [7.72, 6.84, 6.01], "O67": [2.46, 0.01, 6.62], "O68": [9.64, 6.78, 1.37], "O69": [3.65, 4.31, 11.01], "O70": [7.4, 7.72, -0.21], "O71": [4.5, 4.09, 5.25], "O72": [9.25, 9.3, 4.67], "O73": [5.19, 6.23, 9.57], "O74": [7.98, 2.1, 7.43], "O75": [9.51, 3.05, 9.51], "O76": [3.52, 1.48, 4.55], "O77": [1.89, 1.41, 2.39], "O78": [8.84, 3.21, 1.08], "O79": [2.42, 6.11, 1.73], "O80": [3.88, 10.71, 8.41], "O81": [5.09, 6.79, 6.32], "O82": [6.61, 7.99, 8.13], "O83": [2.16, 8.56, 9.12], "O84": [0.73, 8.02, 5.75], "O85": [0.52, 7.11, 8.06], "O86": [2.28, 5.75, 6.07], "O87": [10.27, 3.33, 3.86], "O88": [9.01, 0.02, 8.82], "O89": [6.41, 0.77, 9.01], "O90": [6.9, 10.75, 3.74], "O91": [5.02, 6.96, 1.79], "O92": [0.49, 4.81, 1.18], "O93": [7.39, 11.21, 6.59], "O94": [6.25, 3.36, 8.94], "O95": [0.96, 7.85, 3.17], "O96": [6.31, 3.35, 0.64], "O97": [0.62, 10.74, 9.84], "O98": [3.12, 8.65, 2.15], "Si99": [3.58, 10.49, 6.85], "Si100": [-0.05, 9.46, 5.51], "Si101": [6.43, 7.64, 6.51], "Si102": [3.56, 7.09, 2.4], "Si103": [1.43, 10.06, -0.04], "Si104": [7.59, 4.28, 0.76], "Si105": [5.33, 2.02, 8.82], "Si106": [2.13, 4.52, 7.2], "Si107": [0.58, 0.71, 1.92], "Si108": [10.25, 4.82, 4.34], "Si109": [7.6, 2.24, 5.79], "Si110": [7.7, 0.53, 8.07], "Si111": [5.96, 7.61, 9.55], "Si112": [4.73, 3.16, 0.37]}}, "gap_in_hse06_ev": 5.57, "gap_in_r2scan_ev": 4.43, "levels": [{"charges": "0/−1", "above_valence_edge_in_hse06_ev": 5.58, "below_conduction_edge_in_hse06_ev": -0.01, "above_valence_edge_in_r2scan_ev": 4.63, "notes_on_hse06": ["Here it lies above the conduction edge, so charge −1 is at best metastable."]}, {"charges": "−1/−2", "above_valence_edge_in_hse06_ev": 4.54, "below_conduction_edge_in_hse06_ev": 1.03, "above_valence_edge_in_r2scan_ev": 3.74}, {"charges": "0/−2", "above_valence_edge_in_hse06_ev": 5.06, "below_conduction_edge_in_hse06_ev": 0.51, "above_valence_edge_in_r2scan_ev": 4.18}], "vertical_levels": [{"from_charge": "−1", "to_charge": "0", "above_valence_edge_in_hse06_ev": 2.86, "below_conduction_edge_in_hse06_ev": 2.71}, {"from_charge": "−1", "to_charge": "−2", "above_valence_edge_in_hse06_ev": 6.84, "below_conduction_edge_in_hse06_ev": -1.28, "notes_on_hse06": ["Here it lies within the conduction band."]}, {"from_charge": "−2", "to_charge": "−1", "above_valence_edge_in_hse06_ev": 2.02, "below_conduction_edge_in_hse06_ev": 3.55}], "u_by_charge_in_hse06_ev": {"−1": -1.04}, "states_in_hse06": [{"charge": "0", "unpaired_electrons": 0, "lowest_of_the_charges_tried_at_fermi_levels": "below 5.06 eV", "unpaired_electrons_tried_in_either_method": [0], "starts": {"HSE06": 1, "r²SCAN": 5}, "largest_force_ev_per_angstrom": 0.015}, {"charge": "−1", "unpaired_electrons": 1, "carriers": "bound", "correction_included_in_hse06_ev": 0.25, "atoms_with_most_spin": [{"atom": "Si107", "spin": 0.5, "bonds": "O at 1.64, O at 1.74, O at 1.76, O at 1.80 Å"}, {"atom": "O59", "spin": 0.11, "bonds": "Si at 1.69, Si at 1.80, Al at 1.90 Å"}], "other_minima": [{"uncorrected_energy_over_this_in_hse06_ev": 0.06, "unpaired_electrons": 1}, {"uncorrected_energy_over_this_in_hse06_ev": 0.18, "unpaired_electrons": 1}, {"uncorrected_energy_over_this_in_hse06_ev": 0.25, "unpaired_electrons": 1}, {"uncorrected_energy_over_this_in_hse06_ev": 0.36, "unpaired_electrons": 1}, {"uncorrected_energy_over_this_in_hse06_ev": 0.53, "unpaired_electrons": 1, "carriers": "some spread over the cell"}], "unpaired_electrons_tried_in_either_method": [1], "starts": {"HSE06": 6, "r²SCAN": 16}, "largest_force_ev_per_angstrom": 0.027, "relaxed_positions_of_atoms_that_moved_over_0.15_angstrom": {"Al21": [2.17, 0.22, 4.62], "O35": [8.65, 1.44, 4.86], "O42": [3.85, 2.76, 1.64], "O44": [2.95, 10.62, 3.29], "O53": [4.99, 8.88, 10.01], "O54": [4.76, 10.85, 5.94], "O59": [0.79, 10.48, 1.61], "O77": [1.84, 1.2, 2.85], "O80": [3.62, 10.81, 8.44], "O93": [7.53, 11.22, 6.49], "O96": [6.22, 3.45, 0.72], "O97": [0.52, 10.57, 9.87], "Si107": [0.73, 0.68, 1.78]}}, {"charge": "−2", "unpaired_electrons": 0, "carriers": "bound", "lowest_of_the_charges_tried_at_fermi_levels": "above 5.06 eV", "correction_included_in_hse06_ev": 1.11, "shortest_new_or_shortened_unbridged_contacts_between_the_films_cations": ["Si103–Si107 at 2.31 Å"], "trapped_pairs": [{"what": "a pair of electrons", "mainly_on": [{"atom": "O59", "share": 0.28, "bonds": "Si at 1.65, Al at 1.72 Å"}, {"atom": "Si103", "share": 0.24, "bonds": "O at 1.62, O at 1.64, O at 1.74, Si at 2.31 Å"}, {"atom": "Si107", "share": 0.17, "bonds": "O at 1.65, O at 1.67, O at 1.82, O at 1.83, Si at 2.31 Å"}]}], "unpaired_electrons_tried_in_either_method": [0], "starts": {"HSE06": 1, "r²SCAN": 29}, "largest_force_ev_per_angstrom": 0.009, "relaxed_positions_of_atoms_that_moved_over_0.15_angstrom": {"Al1": [3.6, 5.57, 9.7], "Al4": [10.24, 5.78, 8.24], "Al7": [8.49, 5.17, 5.99], "Al10": [10.12, 1.61, 4.0], "Al14": [3.51, 1.43, 2.68], "Al16": [8.93, 6.66, -0.14], "Al17": [1.01, 7.5, 9.89], "Al21": [2.16, 0.11, 4.58], "Al24": [10.67, 11.3, 7.97], "O29": [10.21, 4.58, 5.8], "O30": [1.97, 6.04, 10.3], "O34": [0.49, 1.44, 8.07], "O35": [8.7, 1.53, 4.92], "O39": [0.97, 10.19, 4.57], "O40": [9.93, 0.66, 2.57], "O42": [3.8, 2.69, 1.55], "O43": [4.61, 2.05, 7.37], "O44": [2.94, 10.51, 3.26], "O47": [6.56, 8.82, 5.59], "O50": [0.79, 5.43, 3.91], "O51": [8.71, 5.02, 7.82], "O52": [9.99, 6.45, 9.86], "O53": [5.11, 8.95, 9.99], "O59": [0.41, 10.28, 2.08], "O61": [0.85, 9.05, -0.17], "O66": [7.88, 6.75, 6.07], "O67": [2.48, 0.1, 6.48], "O73": [5.08, 6.38, 9.75], "O77": [1.77, 1.01, 2.64], "O78": [8.72, 3.15, 0.99], "O81": [5.21, 6.68, 6.33], "O82": [6.72, 7.81, 8.18], "O83": [2.4, 8.39, 9.02], "O85": [0.45, 7.21, 8.17], "O87": [10.22, 3.23, 3.41], "O95": [1.01, 7.7, 3.25], "O96": [6.17, 3.48, 0.69], "O97": [1.11, 10.88, 9.38], "O98": [3.06, 8.52, 2.02], "Si101": [6.55, 7.52, 6.55], "Si103": [1.44, 10.57, -0.16], "Si107": [0.56, 0.24, 1.79], "Si108": [10.28, 4.58, 4.2]}}], "notes_on_the_results": {"warnings": ["HSE06 often shares a hole between two O in silica, as at five of our six sites of Al there, where spin resonance finds it on one."]}}